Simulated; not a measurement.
{"formula": "Ba2AuBi", "space_group": "Fm-3m", "property": "band gap", "method": {"name": "HSE06, without phonons or spin–orbit coupling, but for the values that name the coupling", "program": "dft", "known_error": "In our tests on 56 compounds of Tl, Pb or Bi, HSE06 without spin–orbit coupling missed the measured gap by 0.5 eV on average, and was usually too wide."}, "notes": ["HSE06's band edges were sought on its k-mesh, at points where the ground state's bands lie at or near their edges, and where its own levels pointed to a narrower gap. So a place that symmetry doesn't fix is usually taken from those bands, and is only rough.", "The change that spin–orbit coupling makes to the gap is from HSE06 made self-consistent with it.", "In our tests on 16 gaps under 4 eV, HSE06 with the coupling was 0.2 eV narrower than measured on average, and it can be 1 eV narrower in an ionic crystal.", "Coordinates of k are in the reciprocal axes of the conventional cell."], "values": {"band_gap_eV": 0.75, "gap_type": "indirect", "valence_top_at": "near k = (0.4, 0.4, 0.4)", "conduction_bottom_at": "near k = (0.44, 0, 0)", "least_direct_gap_eV": 1.15, "least_direct_gap_at": "near k = (0.44, 0, 0)", "band_gap_with_spin_orbit_eV": 0.56, "least_direct_gap_with_spin_orbit_eV": 0.86}, "structure": {"cell": {"a": 8.279}, "sites": [["Ba", "8c", 0.25, 0.25, 0.25], ["Au", "4a", 0, 0, 0], ["Bi", "4b", 0.5, 0.5, 0.5]], "relaxed_in": "r²SCAN+rVV10", "starting_structure": "a calculated one from the Materials Project"}, "ground_state": {"method": "r²SCAN+rVV10", "program": "dft", "energy_above_hull_meV_per_atom": 24, "band_gap_eV": 0.69, "band_gap_with_spin_orbit_eV": 0.51, "magnetic_order": "none"}, "notes_on_the_results": {"notes": ["The coupling changes the ground state's gap, and its direct gaps on average, by so little that the bands are taken not to be inverted by it."]}, "run_times": {"this_property": ["HSE06 single point with band energies (4 atoms, 5×5×5 k-mesh, bands at 5 k-points): 11 s on 16 vCPUs (AMD EPYC).", "HSE06+SOC single point with band energies (4 atoms, 5×5×5 k-mesh, bands at 2 k-points): 61 s on 16 vCPUs (AMD EPYC).", "Together these used 19 vCPU-minutes."]}}